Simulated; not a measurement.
{"property": "binding of a point defect to a dislocation", "host": "BP", "host_structure": "zinc-blende", "dislocation": "30° Shockley partial", "burgers_vector": "1/6⟨112⟩, 1.85 Å long", "line": "⟨110⟩", "glide_plane": "{111}", "core": "P core", "form": "glide set, with its core atoms paired along the line", "defect": "Si in place of B", "series": ["Substitutes for B, and its vacancy, at the 30° Shockley partial (P core) in BP, by defect", "Si in place of B at the dislocations of BP, by dislocation"], "definition": "The defect's energy in the perfect crystal less that at its best place found at the core, each over the same cell without it, so that a positive value means attraction. The defect is defined by the atoms added and removed, and may take any shape. The main value has the Fermi level at the middle of each method's own gap, and on each side the charge that HSE06 makes stable there, among those found. The cores' own bands keep their filling.", "cell": "A periodic cell of 576 atoms, 12.8 Å long along the line, has two straight dislocations of opposite sign, joined by a ribbon of intrinsic stacking fault. Each lies 15 Å from the nearest other, and the cell was strained to cancel its mean stress, except along the line. The two cores are chemically unlike, and can carry opposite charges, which shifts each one's electrostatic potential. One dislocation takes the defect.", "method": "Plane-wave PAW DFT in our DFT code, at 0 K, with no vibrations or spin–orbit coupling. Every run has a cutoff of 330 eV (the middle of its fade, and below the program's default for many elements) and Gaussian smearing of 0.01 eV. r²SCAN relaxed the structures, at its own lattice. The values in HSE06 and a dielectric-dependent r²SCAN hybrid (11.4% exact exchange, which is 1/ε∞ in r²SCAN) are single points on those. Each supercell's energy follows our DFT code's search for lower electronic states, magnetic ones included. The reference is a perfect supercell of 576 atoms with the same length along the line. Forces are under 0.02 eV/Å, at the k-point (¼, ¼, ¼). Charged cells have Kumagai and Oba's correction, with r²SCAN's static permittivity (a mean of 8.8), and the two cells are aligned by the potential at the atoms farthest from the cores. A charge counts only where our own test finds its carriers bound to the defect, and not spread through the cell or along a core. A carrier that only a hybrid's own relaxation would trap is missed.", "search": "At the core the learned potential PET-MAD made 68 relaxations, from unlike sites and from random leaps. At each charge of the main search another learned potential relaxed 47 starts. DFT relaxed 22 structures: the lowest of those and some sites picked for their strain or bonding, and at other charges its own lowest and some with a bond opened. The perfect crystal was searched likewise, with 3 in DFT.", "known_errors": "This kind of calculation missed its small check against measurements. In Si, r²SCAN binds neutral O 44% and neutral B 90% more strongly than measured, and neutral Au 53% more weakly, though measurements average over sites. A weaker check of sites, mostly against images of nitride alloys, passed with 9 of 10: in eight cases in GaN, AlN and diamond (four from one experiment) r²SCAN puts the solute on the observed side of the core, as its size alone would, and in GaN it picks the dislocation that gathers more Al, but not the one that gathers more Mg. Binding energies in other hosts, and the charge levels, are unchecked. In 15 repeats, a cell with 1.8 times the atoms changed r²SCAN's binding by 0.025 eV (3%) on average, and by up to 0.08 eV (20%) for a charged dopant in GaAs. In 5, a longer line changed it by 0.016 eV (1%) on average. In 29 random cases, two searches from different seeds, one twice as wide and neither with exchanges of atoms, gave main values within 0.05 eV in 25. For a vacancy and an interstitial in SiC they differed by 0.6 and 0.7 eV (19 and 66%). In 6 cases the energy at some charge differed by over 0.1 eV, so the other charges and the levels are less sure. On 67 bindings in 14 semiconductors, r²SCAN in VASP differed by 0.024 eV (2%) on average, and at most by 0.18 eV (43%), for Cu in InP. That leaves out five in which VASP ended in another spin state, and those in which it gave no value. In 58 tests of r²SCAN, PBEsol and RPBE on small cells, these settings gave forces within 0.5% of those at 600 eV with the default cores.", "doubts": ["A charged defect's binding here includes the electrostatic potential of a charged line, which depends on the distance to the other core, and in a real crystal on its screening."], "charge": {"at_the_core": 1, "in_the_perfect_crystal": 1}, "binding_energy_eV": {"r²SCAN": 0.42, "HSE06": 0.41, "dielectric-dependent r²SCAN hybrid": 0.41}, "agreement": "All find attraction. They span 0.01 eV, or 2% of their mean size.", "by_charge": {"+1": {"r²SCAN at the core": "4 P at 2.14–2.25 Å, 0.0 μB", "r²SCAN in the perfect crystal": "4 P at 2.17 Å, 0.0 μB", "binding_eV": {"r²SCAN": 0.42, "HSE06": 0.41}}, "0": {"r²SCAN at the core": "4 P at 2.14–2.25 Å, 1.0 μB", "r²SCAN in the perfect crystal": "leaves electrons in a band"}, "−1": {"r²SCAN at the core": "5 P at 2.17–2.67 Å, 0.0 μB", "r²SCAN in the perfect crystal": "leaves electrons in a band"}, "−3": {"r²SCAN at the core": "leaves electrons in a band", "r²SCAN in the perfect crystal": "not calculated"}}, "charge_levels": {"about": "Transitions between the charges that count, in eV above the perfect crystal's valence edge, so with no shallow, hydrogen-like ones. HSE06 has only the charges that r²SCAN makes stable, or nearly so, in or near its gap, at the core or in the crystal. The core's are given only within the window in which the clean core stays neutral, as judged by the clean array's bands and by opening a bond to trap two carriers.", "r²SCAN": {"crystal's_gap": 1.42, "in_the_perfect_crystal": "none found", "window": [0.15, 1.15], "at_the_core": {"+1/−1": 0.71}, "binding_eV_with_the_Fermi_level_at_the_window's_ends": [0.42, 1.3]}, "HSE06": {"crystal's_gap": 1.96, "in_the_perfect_crystal": "none found", "window": [0.16, 1.68], "at_the_core": {"+1/−1": 1.07}, "binding_eV_with_the_Fermi_level_at_the_window's_ends": [0.41, 1.62]}}, "by_place": {"about": "r²SCAN's binding at each unlike place that it relaxed, with the charge +1 there and in the perfect crystal.", "columns": ["x from the core's middle (Å)", "y", "the clean site's volume (% over the crystal's)", "nearest atoms", "binding (eV)"], "rows": [[0.4, 2.5, 7.0, "4 P at 2.14–2.25 Å", 0.42], [0.4, 2.5, 5.9, "4 P at 2.14–2.26 Å", 0.41], [-2.4, 2.6, 0.9, "4 P at 2.18–2.20 Å", 0.23], [-1.7, 0.0, 7.5, "4 P at 2.18–2.22 Å", 0.07], [-1.7, 0.0, -0.1, "4 P at 2.19–2.22 Å", 0.07], [1.6, 0.0, 7.2, "4 P at 2.18–2.21 Å", 0.03], [-6.5, -7.9, 0.0, "4 P at 2.16–2.17 Å", 0.01, "between the dislocations"], [-1.8, 0.0, -0.1, "4 P at 2.14–2.19 Å", -0.34], [0.9, -5.4, -3.3, "4 P at 2.13–2.16 Å", -0.52]]}, "structures_in_r²SCAN": {"about": "Of the main states. Atoms are given in Å from the guest, with z along the line, and at the core y normal to {111}. The crystal's nearest neighbours are 1.96 Å apart. A Löwdin charge depends on its basis, and suits only a comparison of the two places.", "clean_core": {"period_ang": 6.42, "in_6.42_ang_of_line": {"rings_of_3_4_5_or_7_atoms": {"5": 3}, "atoms_without_their_four_usual_neighbours": {"P bonded to 3 B and 1 P": 2}}, "shortest_and_longest_bonds_ang": {"B–P": [1.9, 2.08], "P–P": [2.35, 2.35]}, "least_and_greatest_bond_angle_deg": [92, 123]}, "at_the_core": {"ang_from_the_core's_middle": 2.5, "side": "away from the extra half-plane (stretched)", "clean_site's_Voronoi_volume_percent_over_the_crystal's": 7.0, "clean_site's_neighbours": {"P": 4}, "electron's_potential_energy_at_the_clean_site_over_the_far_atoms'_eV": -0.64, "nearest_atoms": "4 P at 2.14–2.25 Å", "ang_off_its_site": 0.05, "host_atoms_that_moved_over_0.3_bonds": 0, "Lowdin_charge_e": 0.36, "moment_added_to_the_cell_muB": 0.0, "charge_correction_eV": 0.1, "atoms": ["Si 0.00 0.00 0.00", "P 1.13 -0.67 -1.70", "P 0.02 2.21 -0.08", "P -2.09 -0.65 -0.39", "P 1.12 -0.69 1.83", "B -2.88 0.10 1.26", "B 1.29 -2.60 -1.27", "B 0.01 0.03 3.22", "B -0.94 2.74 1.51", "B 0.00 0.03 -3.28", "B 2.94 0.09 -1.50", "B 1.93 2.74 0.01", "B -0.94 2.74 -1.75", "B 2.93 0.08 1.74", "B -2.13 -2.60 -0.72", "P -1.92 -0.59 2.87", "B -2.90 0.11 -2.00", "B 1.19 -2.63 2.04"]}, "in_the_perfect_crystal": {"nearest_atoms": "4 P at 2.17 Å", "ang_off_its_site": 0.0, "host_atoms_that_moved_over_0.3_bonds": 0, "Lowdin_charge_e": 0.37, "moment_added_to_the_cell_muB": 0.0, "charge_correction_eV": 0.1, "atoms": ["Si 0.00 0.00 0.00", "P 1.03 -0.72 1.77", "P 1.02 -0.72 -1.77", "P -2.04 -0.72 0.00", "P 0.00 2.17 0.00", "B 0.00 0.00 3.25", "B 0.00 0.00 -3.25", "B -2.82 0.00 1.63", "B -2.82 0.00 -1.63", "B -0.94 2.66 1.63", "B -0.94 2.66 -1.63", "B -1.88 -2.67 0.00", "B 1.89 2.66 0.00", "B 2.83 0.00 -1.62", "B 2.83 0.00 1.62", "B 0.94 -2.67 1.63", "B 0.94 -2.67 -1.63"]}}, "run_times": ["r²SCAN relaxation of the host alone in the dipole's cell, with a search for lower electronic states, in our DFT code (576 atoms): 23 s on one H100.", "a search of a defect's sites and shapes, with the learned potential PET-MAD, 2 runs (576 atoms): 283 to 530 s each on 16 vCPUs (AMD EPYC 9755).", "r²SCAN relaxation of the defect in the dipole's cell, with a search for lower electronic states, in our DFT code, 22 runs (576 atoms): 18 to 64 s each on one H100.", "relaxations with a learned potential, and not DFT, 7 runs (576 atoms): 5 to 13 s each on one shared H100.", "r²SCAN relaxation of the host after the guest has left, in the dipole's cell, with a search for lower electronic states, in our DFT code, 2 runs (576 atoms): 22 to 26 s each on one H100.", "HSE06 single point of the defect in the dipole's cell, with a search for lower electronic states, in our DFT code, 2 runs (576 atoms): 32 to 47 s each on one H100.", "HSE06 single point of the host alone in the dipole's cell, with a search for lower electronic states, in our DFT code (576 atoms): 33 s on one H100.", "r²SCAN relaxation of carriers that the clean core traps, in the dipole's cell, with a search for lower electronic states, in our DFT code, 2 runs (576 atoms): 20 to 26 s each on one H100.", "HSE06 single point of carriers that the clean core traps, in the dipole's cell, with a search for lower electronic states, in our DFT code (576 atoms): 36 s on one H100.", "dielectric-dependent r²SCAN hybrid single point of the defect in the dipole's cell, with a search for lower electronic states, in our DFT code (576 atoms): 48 s on one H100.", "dielectric-dependent r²SCAN hybrid single point of the host alone in the dipole's cell, with a search for lower electronic states, in our DFT code (576 atoms): 44 s on one H100.", "r²SCAN relaxation of the host alone in the perfect supercell, with a search for lower electronic states, in our DFT code (576 atoms): 20 s on one H100.", "r²SCAN relaxation of the defect in the perfect supercell, with a search for lower electronic states, in our DFT code, 3 runs (576 atoms): 21 to 41 s each on one H100.", "HSE06 single point of the defect in the perfect supercell, with a search for lower electronic states, in our DFT code (576 atoms): 32 s on one H100.", "HSE06 single point of the host alone in the perfect supercell, with a search for lower electronic states, in our DFT code (576 atoms): 32 s on one H100.", "dielectric-dependent r²SCAN hybrid single point of the defect in the perfect supercell, with a search for lower electronic states, in our DFT code (576 atoms): 39 s on one H100.", "dielectric-dependent r²SCAN hybrid single point of the host alone in the perfect supercell, with a search for lower electronic states, in our DFT code (576 atoms): 41 s on one H100."]}